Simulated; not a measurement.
{"formula": "Sc2TeO6", "space_group": "P321", "property": "lattice thermal conductivity", "of": {"temperature_K": 600}, "method": {"name": "the phonons' Boltzmann equation with three-phonon, four-phonon and isotope scattering, and wave-like tunnelling between branches, on forces from r²SCAN", "program": "The DFT code, phono3py 4.13 and FourPhonon 1.3, with our own scripts for the force constants", "known_error": "In our test of r²SCAN near 300 K on 44 crystals that are bonded in three dimensions, it lay typically 13% above single crystals' measured values and 50% above polycrystals', and one in ten was off by a factor of 2."}, "notes": ["The crystal is taken as perfectly ordered, and any mixing of its elements on one kind of site, as in a solid solution, would usually lower the conductivity, and greatly if their masses differ widely.", "The conductivity is a mean over directions, for the perfect lattice as it is at 0 K, whether or not that survives to this temperature.", "The force constants were fitted to the forces in 52 randomly displaced supercells, with Born charges found by perturbation theory with r²SCAN.", "The strongest bonds set the cubic forces' share, which says little of a loosely held atom.", "The carriers' medians are weighted by the heat that each mode carries, and that of the free path needn't be the product of the other two. These medians follow whichever modes still carry the heat, so more scattering can raise them.", "Branches are counted from the lowest at each wavevector.", "The phonons' mesh has 225 wavevectors, and a listed mode's share of the heat is that of all its equivalent wavevectors together. The modes nearest Γ also stand for the longer waves that the mesh misses, so their shares, and those of the lowest frequencies, depend on the mesh.", "Tunnelling between branches is in the conductivity, and is left out of the shares of the heat and of the medians.", "The grains' walls are taken to scatter every phonon. The values by axis within one grain have the bulk crystal's tunnelling.", "An element's sites are numbered in the order in which the structure lists them.", "Wavevectors q are in the reciprocal axes of the conventional cell.", "The values leave out spin–orbit coupling.", "The remaining notes are on the crystal's structure and ground state.", "The gap in r²SCAN is typically 20 to 30% too narrow, by our tests."], "values": {"conductivity_W_per_m_K": 3.8, "conductivity_by_axis_W_per_m_K": {"a": 3.7, "b": 3.7, "c": 4.1}, "isotopically_pure_conductivity_W_per_m_K": 3.8, "conductivity_in_100_nm_grains_W_per_m_K": 3.0, "conductivity_by_axis_within_one_100_nm_grain_W_per_m_K": {"a": 2.9, "b": 2.9, "c": 3.2}, "frequency_below_which_heat_is_carried_in_100_nm_grains_cm-1": {"50%": 71, "90%": 230}, "percent_of_heat_by_the_lowest_three_branches_in_100_nm_grains": 73, "lattice_thermal_diffusivity_mm2_per_s": 1.2, "isochoric_heat_capacity_MJ_per_m3_K": 3.2, "heat_carriers": {"median_free_path_nm": 27, "median_speed_km_per_s": 3.4, "median_lifetime_ps": 6.7, "percent_of_heat_capacity_that_carries_half_the_heat": 0.41}, "frequency_below_which_heat_is_carried_cm-1": {"50%": 64, "90%": 157}, "percent_of_heat_by_frequency_cm-1": {"0 to 50": 29, "50 to 100": 49, "100 to 150": 11, "150 to 200": 2, "200 to 250": 2, "250 to 300": 2, "over 300": 4}, "percent_of_heat_by_branch": {"1": 32, "2": 24, "3": 23, "4": 3, "5": 2, "6": 2, "7 to 81": 14}, "modes_that_carry_the_most_heat": [{"branch": 3, "at": "q = (1/5, 0, 0)", "equivalent_wavevectors": 6, "frequency_cm-1": 64, "speed_km_per_s": 6.9, "lifetime_ps": 7.8, "percent_of_heat": 8.0}, {"branch": 1, "at": "q = (1/5, 0, 0)", "equivalent_wavevectors": 6, "frequency_cm-1": 33, "speed_km_per_s": 3.8, "lifetime_ps": 19, "percent_of_heat": 5.9}, {"branch": 1, "at": "q = (0, 1/5, 1/9)", "equivalent_wavevectors": 6, "frequency_cm-1": 40, "speed_km_per_s": 3.4, "lifetime_ps": 26, "percent_of_heat": 5.3}, {"branch": 2, "at": "q = (1/5, 0, 0)", "equivalent_wavevectors": 6, "frequency_cm-1": 36, "speed_km_per_s": 4.0, "lifetime_ps": 14, "percent_of_heat": 4.8}, {"branch": 3, "at": "q = (0, 0, 1/9)", "equivalent_wavevectors": 2, "frequency_cm-1": 51, "speed_km_per_s": 6.4, "lifetime_ps": 17, "percent_of_heat": 4.6}, {"branch": 1, "at": "q = (1/5, 0, 1/9)", "equivalent_wavevectors": 6, "frequency_cm-1": 40, "speed_km_per_s": 3.4, "lifetime_ps": 18, "percent_of_heat": 3.9}, {"branch": 2, "at": "q = (0, 1/5, 1/9)", "equivalent_wavevectors": 6, "frequency_cm-1": 45, "speed_km_per_s": 3.7, "lifetime_ps": 15, "percent_of_heat": 3.7}, {"branch": 3, "at": "q = (1/5, 0, 1/9)", "equivalent_wavevectors": 6, "frequency_cm-1": 82, "speed_km_per_s": 6.1, "lifetime_ps": 5.6, "percent_of_heat": 3.7}], "heat_capacity_weighted_anharmonic_linewidth_percent_of_frequency": 2.9, "cubic_forces_at_classical_thermal_displacements_percent_of_harmonic": 19, "four_phonon_percent_of_heat_carrying_phonons_scattering": 5, "tunnelling_percent_of_conductivity": 21}, "structure": {"cell": {"a": 8.762, "c": 4.81}, "sites": [["Sc", "3e", 0.3708, 0, 0], ["Sc", "3f", 0.7064, 0, 0.5], ["Te", "1a", 0, 0, 0], ["Te", "2d", "1/3", "2/3", 0.4972], ["O", "6g", 0.0904, 0.2098, 0.2192], ["O", "6g", 0.1244, 0.5806, 0.2735], ["O", "6g", 0.2226, 0.4562, 0.7206]], "relaxed_in": "r²SCAN", "starting_structure": "a calculated one from the Materials Project"}, "ground_state": {"method": "r²SCAN", "program": "dft", "energy_above_hull_meV_per_atom": 0, "magnetic_order": "none"}, "notes_on_the_results": {"notes": ["The conductivity would be 4% higher without four-phonon scattering, and unchanged in the relaxation-time approximation.", "Our own correction for the longest sound waves, which phono3py's mesh samples poorly, gives 15% of the conductivity.", "Tunnelling isn't calculated again for the mean values without four-phonon scattering, with one isotope of each element and in grains, but is held at 0.81 W/(m K).", "By the fitted force constants, the lowest optical mode at Γ is 116 cm⁻¹, moving the atoms mostly along c, with 64% of its kinetic energy on Te (37% on Te1 and 27% on Te2) and 28% on O (19% on O1); and the lowest mode of the waves that double the cell, at M, is 75 cm⁻¹, with 42% of its kinetic energy on Te (34% on Te2), 29% on O (13% on O3) and 29% on Sc (15% on Sc2 and 13% on Sc1).", "A separate calculation of its harmonic spectrum, by frozen waves, found no imaginary mode at its own wavevectors."]}, "run_times": {"this_property": ["Drawing of randomly displaced supercells: 3 s on 4 vCPUs (Intel Xeon).", "r²SCAN single point, 56 runs: from 10 s (81 atoms, 4 k-points) to 48 s (135 atoms, 2×2×2 k-mesh) on 16 vCPUs (AMD EPYC), summing to 20 min.", "r²SCAN DFPT permittivity and Born charges with their ground state (27 atoms, 36 k-points, further k-points of its own for the field's response): 22 s on 16 vCPUs (AMD EPYC).", "phono3py and FourPhonon, phonon Boltzmann transport with three-phonon scattering and randomly sampled four-phonon processes, after a fit of force constants to given forces (27 atoms, 225 three-phonon q-points): 5.7 min on 16 vCPUs (AMD EPYC).", "Together these used 6.8 vCPU-hours."]}}